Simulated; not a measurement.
{"film": "amorphous Sn–Zn oxide (Sn:Zn = 1:1)", "atoms_in_a_cell": {"Sn": 31, "Zn": 31, "O": 93}, "method": "Plane-wave PAW calculations in our DFT code, on periodic amorphous cells of 52 to 72 metal atoms, which a learned potential quenched and r²SCAN relaxed. The other methods are single points there, and the nuclei are at rest. DD-PBE0 has 1/ε∞ of exact exchange, and HISS is a double range-separated hybrid. DD-RSH-CAM has Thomas and Fermi's range here, counting any filled outer d shells, which isn't fitted to ε(q) as the published method's is. In the gaps that share is 0.263 and that range 1.29 Å⁻¹, while for ε∞ DD-PBE0's share is 1.11 over r²SCAN's ε∞ of the cell. The structures are from the one k-point (¼, ¼, ¼), and the levels and masses from a 2×2×2 mesh that includes Γ. Permittivities are by perturbation theory, with the field on a shifted 2×2×2 mesh in r²SCAN, and at that one k-point in DD-PBE0, which lowered a hybrid's ε∞ by 1% in a cell of InGaZnO₄. The middle of the smooth cutoff is at 540 eV, or 510 in the hybrids and 570 in TASK, and the ageing's trials were at 330.", "film's_making": "The film is modelled by 6 cubic and periodic cells of 155 atoms, with no surface and no hydrogen of their own. They're fully oxidised (Sn at +4, Zn at +2), so no cation dopes them, and they have no carriers. A learned potential cooled each from a melt, at 30 K/ps from 1,900 to 700 K, at no pressure. Its cations began mixed at random, and cells so small can't show whether they would separate. r²SCAN relaxed the cells to zero pressure, though a cube keeps a shear stress, mostly of 1 to 2 GPa, and aged them: it put a vacancy (neutral, and +2) or a proton at each O, or a hydride beside each metal atom, relaxed, undid that and relaxed again, and kept forms that were over 0.04 eV lower with no O–O or metal–metal bond. A wider search can still find lower ones. A sputtered or ALD film isn't made so, and its structure may differ.", "definitions": "The gap is from the highest filled level to the lowest empty one. The former is a localised tail state, so it isn't a Tauc gap. An edge's zero is the electrostatic potential within 0.5 Å of the O nuclei, less the free atom's, as a mean. It depends on the PAW datasets, so only changes between films in one method mean anything. Those aren't band offsets, since the zero moves with O's neighbours, as a core level does. The mass is the mean of three at the conduction band's minimum, with no carriers. The ions' part is harmonic and at fixed strain, and one soft mode can raise it greatly, so a film's is its cells' median. A metal atom is bonded to each O within 2.6 Å for Sn and 2.5 Å for Zn. The number of atoms that a state is spread over is the inverse of the sum of their shares' squares. Bragg strength is the mean of the three largest |⟨exp(ik·r)⟩|², and crystal-like atoms are counted by Steinhardt's q₆, each for the more ordered of the cations and the anions. A cell that passed 0.35 or 25% was dropped.", "known_errors": "The following tests are of the same methods in amorphous In–Ga–Zn oxides, and not in this film. In one cell of InGaZnO₄, Γ alone gave gaps within 0.05 eV (1.1%) of this mesh's in r²SCAN, TASK, HSE06, PBE0, DD-RSH-CAM and G₀W₀, and finer meshes raised r²SCAN's ε∞ by 0.4%. G₀W₀'s gap there, at Γ, was 21% wider from HSE06 than from r²SCAN. Before any ageing, eight cells of InGaZnO₄ that were three times as large had mean gaps at Γ 11 ± 4% narrower in r²SCAN and 7 ± 2% in HSE06 than eight of 168 atoms (with standard errors). So the gap isn't converged in size, probably since a larger cell holds a deeper tail state. In r²SCAN those cells were 1.3 ± 0.8% denser, and their mean bonds 0.1 to 0.2% longer. For ten cells drawn at random across the films, r²SCAN in VASP (at 600 eV, with its own PAW datasets) gave gaps at Γ 1.2 to 2.7% narrower than our DFT code's, and pressures of 0.8 to 1.1 GPa, which our DFT code's stiffnesses turn into 0.8 to 1.2% more volume. With harder datasets, at 750 eV and Γ alone, one of them had −0.6 GPa.", "lab_check": "Measured amorphous oxides with Sn, Si or Mg were compared with the nearest of our films, or with a mean of two. Films with W, Al, Hf or any other added cation weren't checked, nor were any masses, edges or permittivities. Four densities, of In–Si and In–Sn oxides, were 7.2% off in r²SCAN (root mean square), and their changes by 60% of the measured ones, which misses our bars of 5 and 50%. In–Si's three were 5 to 9% too high and In–Sn's 4% too low, but they were measured in different ways. With no bar set, ours were 16 and 21% denser than an ALD Sn–Zn oxide and SnO₂ from solution. The peaks of nine In–O, Sn–O and Zn–O bond lengths were 0.8% off (root mean square), within our bar of 2%. Against six measured gaps of oxides with Sn or Mg, HSE06's were 17 to 45% too narrow (31% on average), which misses our bar of 15%, r²SCAN's 63% and TASK's 36%, while DD-RSH-CAM's were on average 18% too wide. HISS's and DD-PBE0's were 12 and 15% off, either way (root mean squares). No method gave the changes from film to film better than guessing none, though the papers' ways of reading a gap differ by about as much as their films do. A measured gap is an extrapolated onset, which leaves out the tail states that set these.", "cell": 2, "structure_in_r²SCAN": {"cube's_side_Å": 12.3863, "positions_Å": ["Sn 8.345 6.975 9.719", "Sn 12.312 3.452 4.811", "Sn 10.329 10.204 1.432", "Sn 3.989 12.344 6.572", "Sn 7.289 4.729 6.736", "Sn 1.926 10.086 11.245", "Sn 10.835 9.652 4.920", "Sn 0.773 4.845 8.286", "Sn 10.229 2.675 7.722", "Sn 5.493 2.157 11.227", "Sn 7.993 7.679 0.597", "Sn 3.470 3.936 6.371", "Sn 11.399 6.738 2.760", "Sn 10.720 6.086 5.920", "Sn 4.859 8.822 5.055", "Sn 10.376 4.957 12.123", "Sn 8.032 7.118 4.578", "Sn 7.512 11.524 12.350", "Sn 10.632 11.963 6.714", "Sn 3.023 10.440 1.843", "Sn 11.333 8.254 11.547", "Sn 0.724 3.283 1.216", "Sn 5.443 5.544 11.551", "Sn 4.988 8.852 11.331", "Sn 5.309 12.086 3.395", "Sn 4.702 7.197 1.798", "Sn 8.380 3.339 10.122", "Sn 3.958 9.514 8.200", "Sn 0.374 2.294 10.426", "Sn 7.713 1.305 2.033", "Sn 1.263 1.479 7.011", "Zn 2.706 7.158 6.454", "Zn 1.035 5.328 11.223", "Zn 8.582 0.204 9.195", "Zn 3.530 4.045 1.290", "Zn 7.311 0.071 6.510", "Zn 1.830 7.153 0.759", "Zn 3.238 0.783 9.665", "Zn 7.518 4.386 0.903", "Zn 3.040 0.946 0.545", "Zn 0.614 7.852 8.662", "Zn 0.174 0.210 0.557", "Zn 7.275 10.161 9.613", "Zn 6.768 9.568 2.477", "Zn 3.502 4.224 9.532", "Zn 4.841 5.493 4.250", "Zn 2.008 5.541 3.519", "Zn 7.812 9.627 6.885", "Zn 1.570 8.561 3.637", "Zn 9.793 4.127 2.882", "Zn 10.268 1.577 0.031", "Zn 5.897 2.393 4.932", "Zn 10.317 9.506 8.449", "Zn 5.393 6.862 8.456", "Zn 5.761 2.316 8.165", "Zn 8.402 11.302 4.084", "Zn 2.845 2.026 3.778", "Zn 9.035 2.165 4.905", "Zn 1.017 10.514 7.785", "Zn 1.132 11.888 4.559", "Zn 10.922 0.730 3.064", "Zn 11.352 11.437 10.335", "O 9.311 3.200 11.967", "O 3.950 12.182 1.910", "O 6.953 1.861 9.739", "O 8.447 3.670 8.075", "O 1.812 4.944 0.566", "O 9.176 1.078 6.645", "O 7.449 11.263 8.001", "O 6.204 10.441 11.268", "O 6.825 7.138 11.147", "O 7.129 6.051 8.401", "O 2.903 8.396 4.972", "O 10.697 2.655 3.947", "O 3.213 1.936 6.974", "O 9.647 1.847 9.467", "O 12.015 8.397 3.957", "O 6.054 1.567 3.150", "O 4.524 7.808 7.028", "O 1.428 1.872 12.132", "O 11.669 1.282 7.098", "O 2.785 5.125 7.816", "O 10.332 11.497 8.652", "O 3.788 5.498 2.519", "O 7.555 3.153 5.474", "O 3.791 11.633 8.482", "O 8.523 8.698 8.618", "O 9.851 7.981 5.509", "O 6.025 8.535 0.885", "O 3.781 0.335 4.605", "O 4.375 2.495 9.496", "O 3.025 5.595 5.231", "O 11.203 4.883 1.708", "O 6.850 4.007 11.327", "O 6.712 1.179 0.182", "O 11.106 10.228 11.912", "O 2.029 8.810 7.679", "O 1.143 6.308 9.597", "O 9.279 7.888 11.311", "O 4.455 3.768 12.037", "O 1.661 3.808 9.925", "O 1.733 10.559 3.341", "O 11.992 3.706 11.765", "O 8.440 9.766 0.764", "O 9.311 5.239 10.253", "O 8.956 0.733 3.563", "O 8.828 5.847 0.737", "O 4.641 5.711 9.790", "O 11.560 11.631 1.965", "O 11.579 0.775 11.189", "O 1.694 11.401 0.401", "O 2.701 2.385 1.885", "O 0.992 8.462 11.960", "O 8.539 11.413 10.677", "O 1.401 1.199 9.033", "O 6.942 8.654 5.463", "O 11.739 3.454 8.885", "O 0.821 10.816 9.760", "O 4.134 0.689 11.381", "O 4.195 3.294 4.609", "O 12.131 6.360 7.321", "O 6.701 11.666 4.825", "O 9.069 0.254 0.858", "O 9.659 5.999 3.719", "O 7.841 7.927 2.702", "O 11.513 11.724 4.840", "O 0.988 6.835 2.482", "O 11.725 6.334 11.745", "O 5.692 1.116 6.649", "O 5.299 7.400 3.676", "O 10.803 8.164 1.321", "O 11.434 8.463 9.554", "O 10.789 3.950 6.253", "O 1.092 1.593 4.856", "O 8.223 3.227 2.211", "O 9.627 10.049 3.320", "O 4.945 10.054 3.344", "O 5.404 4.025 7.167", "O 6.120 5.780 1.074", "O 5.631 8.807 9.274", "O 4.591 10.374 6.400", "O 6.588 5.714 5.073", "O 11.708 1.854 1.526", "O 12.082 5.550 4.546", "O 1.121 3.569 6.551", "O 4.096 7.072 12.160", "O 1.103 3.809 3.227", "O 3.280 9.141 10.079", "O 1.788 11.916 6.547", "O 9.243 10.691 5.896", "O 6.883 11.549 2.014", "O 8.791 5.969 6.291", "O 11.642 10.021 6.881", "O 3.672 9.969 12.375", "O 3.004 8.378 1.989"], "greatest_shear_stress_from_being_held_cubic_GPa": 2.1}, "network_in_r²SCAN": {"percent_of_atoms_by_their_number_of_bonds": {"Sn": {"5": 10, "6": 84, "7": 6}, "Zn": {"4": 65, "5": 35}, "O": {"3": 56, "4": 44}}, "bonds'_quartiles_Å": {"Sn–O": [2.032, 2.077, 2.138], "Zn–O": [1.942, 2.003, 2.088]}, "percent_of_linked_polyhedra_that_share": {"a corner": 78, "an edge": 21, "a face": 1}, "radius_of_a_cell's_widest_void_to_the_nuclei_Å": 2.4, "Bragg_strength": 0.12, "percent_of_crystal-like_atoms": 2, "mean_Bader_charges_e": {"Sn": 2.54, "Zn": 1.33, "O": -1.29}}, "edge_states_in_HSE06": {"highest_filled": {"atoms_that_it_is_spread_over": 12, "percent_on": {"Sn": 2, "Zn": 15, "O": 83}}, "lowest_empty": {"atoms_that_it_is_spread_over": 138, "percent_on": {"Sn": 29, "Zn": 19, "O": 52}}}, "warnings_on_these_values": ["DD-PBE0's ε∞: coarse_field_mesh"], "values": {"gap, in eV": {"r²SCAN": 1.05, "TASK": 1.84, "HSE06": 2.16, "HISS": 3.08, "DD-PBE0": 2.98, "DD-RSH-CAM": 3.85}, "valence edge against a reference at the O atoms, in eV": {"r²SCAN": -9.94, "TASK": -10.39, "HSE06": -10.78, "HISS": -11.78, "DD-PBE0": -11.29, "DD-RSH-CAM": -12.15}, "conduction edge against a reference at the O atoms, in eV": {"r²SCAN": -8.89, "TASK": -8.54, "HSE06": -8.62, "HISS": -8.7, "DD-PBE0": -8.31, "DD-RSH-CAM": -8.3}, "electron's effective mass, in m₀": {"r²SCAN": 0.216, "TASK": 0.269, "HSE06": 0.241}, "optical permittivity ε∞": {"r²SCAN": 4.33, "DD-PBE0": 3.86}, "ions' part of the static permittivity": {"r²SCAN": 9.7}, "density, in g/cm³": {"r²SCAN": 6.29}, "mean Sn–O bond, in Å": {"r²SCAN": 2.095}, "mean Zn–O bond, in Å": {"r²SCAN": 2.029}, "mean number of bonds of Sn": {"r²SCAN": 5.97}, "mean number of bonds of Zn": {"r²SCAN": 4.35}, "mean number of bonds of O": {"r²SCAN": 3.44}}, "ageing_in_r²SCAN": {"trials": 1069, "distinct_lower_forms_found,_summed_over_their_rounds": 5, "lower_forms_taken": 4, "each_cell's_fall_in_energy_eV": [0.75], "like_trials_afterwards_at_random_sites": 24, "falls_of_over_0.04_eV_in_those": [0.1]}, "note_on_the_runs": "A run of the ageing, or of its test, holds up to about 50 relaxations, of which only the longest gives the steps and atoms below. A figure in a warning there is one run's.", "run_times": ["anneals by molecular dynamics, and relaxations with a learned potential, and not DFT, 3 runs (155 atoms): 110 to 900 s each on one shared H100.", "r²SCAN relaxation of the atoms and the volume, in our DFT code, 5 runs (155 atoms): 30 to 135 s each on 16 vCPUs (AMD EPYC, Intel Xeon).", "rough r²SCAN relaxations that age the cell, in our DFT code, 359 runs (154 to 156 atoms): 113 to 3,264 s each on 8 vCPUs (AMD EPYC, Intel Xeon).", "r²SCAN relaxations of the ageing's lower forms, in our DFT code, 4 runs (155 atoms): 32 to 82 s each on 16 vCPUs (AMD EPYC, Intel Xeon).", "permittivities by perturbation theory, in r²SCAN and then DD-PBE0, in our DFT code (155 atoms): 71 s on one H100.", "single points in r²SCAN, TASK, HSE06, HISS, DD-PBE0, DD-RSH-CAM, with the search for lower states, in our DFT code (155 atoms): 149 s on one H100.", "effective masses by perturbation theory, in r²SCAN, TASK and HSE06, in our DFT code (155 atoms): 23 s on one H100.", "r²SCAN relaxations that test the cell's ageing, in our DFT code (156 atoms): 1,160 s on 16 vCPUs (AMD EPYC)."]}